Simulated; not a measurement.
{"formula": "CaNb2O6", "space_group": "Pbam", "property": "Seebeck coefficient against doping and temperature", "of": {"carriers": "electrons"}, "method": {"name": "Boltzmann equation at a constant relaxation time, on r²SCAN's bands with spin–orbit coupling", "program": "The DFT code and BoltzTraP2 26.3.1", "known_error": "In our only tests with gaps over 1 eV in r²SCAN, on three oxides and TiCoSb, whose gaps reach 2.2 eV, it fell short of all 14 measured coefficients, typically by a third. Our checks add no k-points between the lines that a note describes, so a value can occasionally be off by several times what they show, above all where many bands cross near an edge, as in a supercell."}, "notes": ["Each mass is that of one parabolic band with as many electrons and the same conductivity or Seebeck coefficient.", "The values without an axis are for grains of all orientations side by side.", "While one sign of carrier conducts, the coefficient depends on how the relaxation time changes with energy, and not on its length. The second set of values has scattering in proportion to the density of states, which in doped crystals missed measurements by more, nearly always falling short, and sometimes had the wrong sign.", "The highest power factor is sought among the dopings of 10¹⁷ to 10²¹ per cm³ that give the coefficient the carriers' own sign, and leave the Fermi level within 0.5 eV of the gap.", "Doping only moves the Fermi level in the static crystal's bands, which is crude at 10²¹ per cm³. Phonon drag and polarons are left out, and whether the crystal can be so doped or so heated isn't calculated.", "The remaining notes are on the crystal's structure and ground state.", "In a wide-gap oxide of Ti, V, Nb, Ta, Mo or W, the gap in r²SCAN is typically 0 to 15% below the measured edge of absorption, by our tests."], "structure": {"cell": {"a": 5.53, "b": 11.225, "c": 3.792}, "sites": [["Ca", "2a", 0, 0, 0], ["Nb", "4h", 0.0399, 0.3578, 0.5], ["O", "4g", 0.1126, 0.3764, 0], ["O", "4h", 0.1068, 0.7888, 0.5], ["O", "4h", 0.2322, 0.5375, 0.5]], "relaxed_in": "r²SCAN", "starting_structure": "a guess, made by putting other elements into another crystal's structure, and relaxing or resizing it with learned potentials"}, "values": {"net_doping_per_cm3": [1e+18, 1e+19, 1e+20, 1e+21], "seebeck_coefficient_microvolt_per_K": {"300 K": [-497, -302, -128, -36], "600 K": [-592, -394, -206, -68], "900 K": [-648, -451, -258, -96]}, "seebeck_coefficient_with_scattering_by_density_of_states_microvolt_per_K": {"300 K": [-447, -253, -87, 0], "600 K": [-534, -337, -150, -14], "900 K": [-584, -386, -194, -34]}, "seebeck_coefficient_by_axis_microvolt_per_K": {"a": {"300 K": [-496, -300, -127, -42], "600 K": [-592, -395, -208, -78], "900 K": [-653, -455, -263, -105]}, "b": {"300 K": [-491, -296, -119, null], "600 K": [-574, -376, -186, null], "900 K": [null, null, null, null]}, "c": {"300 K": [-499, -303, -130, -38], "600 K": [-595, -398, -209, -72], "900 K": [-653, -455, -262, -100]}}, "conductivity_over_relaxation_time_1e18_per_ohm_m_s": {"300 K": [0.034, 0.34, 3.2, 24], "600 K": [0.031, 0.31, 3.0, 23], "900 K": [0.028, 0.28, 2.7, 21]}, "conductivity_over_relaxation_time_by_axis_1e18_per_ohm_m_s": {"a": {"300 K": [0.017, 0.17, 1.6, 12], "600 K": [0.015, 0.15, 1.5, 12], "900 K": [0.014, 0.14, 1.4, 11]}, "b": {"300 K": [0.015, 0.15, 1.4, null], "600 K": [0.013, 0.13, 1.2, null], "900 K": [null, null, null, null]}, "c": {"300 K": [0.069, 0.69, 6.7, 53], "600 K": [0.065, 0.65, 6.3, 50], "900 K": [0.059, 0.59, 5.7, 46]}}, "fermi_level_above_the_conduction_band_bottom_eV": {"300 K": [-0.08, -0.02, 0.07, 0.29], "600 K": [-0.23, -0.11, 0.03, 0.27], "900 K": [-0.4, -0.21, -0.02, 0.25]}, "conductivity_mass_in_electron_masses": {"300 K": [0.83, 0.84, 0.87, 1.2], "600 K": [0.91, 0.91, 0.94, 1.2], "900 K": [1.0, 1.0, 1.1, 1.4]}, "seebeck_mass_in_electron_masses": {"300 K": [1.0, 1.0, 1.1, 1.2], "600 K": [1.1, 1.1, 1.1, 1.2], "900 K": [1.1, 1.1, 1.1, 1.1]}, "highest_power_factor_over_relaxation_time_1e10_W_per_m_K2_s": {"300 K": 5.3, "600 K": 14, "900 K": 23}, "doping_at_that_power_factor_per_cm3": {"300 K": 9e+19, "600 K": 3e+20, "900 K": 4e+20}, "seebeck_coefficient_at_that_power_factor_microvolt_per_K": {"300 K": -135, "600 K": -141, "900 K": -156}, "gap_of_these_bands_eV": 3.16}, "ground_state": {"method": "r²SCAN", "program": "dft", "energy_above_hull_meV_per_atom": 61, "magnetic_order": "none"}, "notes_on_the_results": {"notes": ["The bands have a gap of 3.16 eV, against a gap of 3.16 eV without spin–orbit coupling.", "Within 0.3 eV of their bottom, the conduction bands have minima at Γ (one valley).", "The sums count the calculated bands' states within 1.2 eV of the band edges, with BoltzTraP2's limit on the Fermi function's argument (fd._FD_XMAX) set to 60. For the second set, our script finds the mean squared velocity at each energy in bins of 0.005 meV, on up to eight randomly shifted k-meshes.", "BoltzTraP2 interpolated the bands from 366 k-points that symmetry leaves distinct, and misses further points near the edges by about 1 meV. The crystal's lattice planes lie up to 11.2 Å apart, so each k-point near a band edge was put on a line of 12 across the zone, at right angles to those planes. As a check, the sums were repeated with lines of half as many, and with a Fourier series that is smoother from one line to the next, each time with other random shifts. That changes the given tables of Seebeck coefficients and conductivities by 5% or less, with a coefficient's size taken as at least 86 μV/K and at most 500. Any that it changes by over 5%, or doesn't give, is null, as is an axis's coefficient wherever its conductivity is. So is any mass or power factor that rests on one, or itself changes by over 10%, or whose best doping isn't settled.", "The remaining notes are on the crystal's structure and ground state.", "The crystal lies 61 meV per atom above another structure of this formula, a measured one (COD 9000191) in space group Pbcn."]}, "run_times": {"this_property": ["r²SCAN+SOC single point with band energies, 3 runs (18 atoms, 40 k-points): from 38 s (bands at 42 k-points) to 96 s (bands at 32 k-points) on 16 vCPUs (Intel Xeon), summing to 3.8 min.", "r²SCAN+SOC single point with band energies (18 atoms, 40 k-points, bands at 207 k-points): 54 s on 16 vCPUs (Intel Xeon).", "BoltzTraP2, band interpolation and Boltzmann transport, 3 runs (18 atoms, 16 bands): from 27 s (366 irreducible k-points) to 31 s (229 irreducible k-points) on 4 vCPUs (AMD EPYC), summing to 85 s.", "BoltzTraP2, band interpolation and search for valleys (18 atoms, 16 bands, 165 irreducible k-points): 2 s on 4 vCPUs (Intel Xeon).", "Together these used 80 vCPU-minutes."]}}